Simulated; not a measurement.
{"formula": "YCoRuSi2", "space_group": "I-4m2", "property": "band gap", "method": {"name": "HSE06, without phonons or spin–orbit coupling", "program": "dft", "known_error": "In our tests HSE06 closed several narrow gaps, of up to 0.3 eV, and an optical one of 0.75 eV. A zero can also be false where the real crystal has a lower symmetry."}, "notes": ["The remaining notes are on the crystal's structure and ground state.", "r²SCAN puts the magnetic metals Cr, Fe and Co too low in energy beside many of their compounds, so one that has been made can seem unstable, most of all where that element is among its competing phases."], "structure": {"cell": {"a": 4.002, "c": 9.7}, "sites": [["Y", "2a", 0, 0, 0], ["Co", "2c", 0, 0.5, 0.25], ["Ru", "2d", 0, 0.5, 0.75], ["Si", "4e", 0, 0, 0.3702]], "relaxed_in": "r²SCAN", "starting_structure": "a calculated one, made by putting other elements into a structure from the Materials Project or the Crystallography Open Database and relaxing it with the learned potential PET-OMat"}, "values": {"band_gap_eV": 0.0}, "ground_state": {"method": "r²SCAN", "program": "dft", "energy_above_hull_meV_per_atom": 5, "band_gap_eV": 0.0, "magnetic_order": "none"}, "run_times": {"this_property": ["HSE06 single point with band energies (5 atoms, 243 k-points, bands at 8 k-points): 16 s on 16 vCPUs (AMD EPYC)."]}}